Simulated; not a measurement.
{"material": "amorphous SiO₂/largely crystalline HfO₂ with an oxide layer of 75% Ti and 25% Eu", "family": "dipole layers between amorphous silica and largely crystalline hafnia", "design": {"dopant": "Eu", "codopant": "Ti", "share": 75}, "added_cations_1e14_per_cm2": {"Eu": 1.81, "Ti": 5.44}, "method": "Learned potentials made this structure. NEP89 quenched the two films, and PET-MAD relaxed them, and then, with every mass set to 25 u, melted the middle of the stack at 5000 K, held it at 3200 K for 4.5 ps, cooled it to 1400 K in 9 ps and then to 100 K, and relaxed it. r²SCAN in VASP at 420 eV (PAW, Γ point, dipole correction) then relaxed it for up to 12 steps, towards 0.12 eV/Å. Atoms tagged 0 stayed where the potentials put them, and those tagged 2 moved as one body. A threshold shift is the vacuum step of a blank, which is the same stack with a layer of HfO₂, less this stack's. The learned potential is poor for open 4f shells, so it melted Y in place of Eu, and only the DFT relaxation tells the two apart. There Eu is trivalent, with its 4f electrons held in the core, so their levels are left out of the gap. Our DFT code has no PAW file of Eu, Gd or Yb with 4f in the core, so VASP calculated these cells. The undoped ones are our DFT code's.", "check_against_measurements": "This method missed its check: for six elements, differences between mean shifts were 0.32 V off, where 0.25 was allowed and predicting no change gives 0.44. That supports a large change's direction, and not its size. The other quantities are unchecked. No measured shift was compared for Eu. Measured with Ti alone, in other stacks: about +0.25 V for 1 nm of its oxide (Maeng et al., Applied Physics Letters 96, 082905, 2010).", "limits": "There is no silicon channel, gate metal or fixed charge, and the layer was put at the interface by hand. The potentials have no explicit long-range electrostatics. PET-MAD's energies favour large dipoles more than r²SCAN's do, so it probably exaggerates differences between layers. The slab's free faces can set its gap. The melt's height is fixed by an assumed volume for each oxide, which the added thickness mostly repeats.", "note": "This is one small glass. Its step scatters from glass to glass by 0.6 to 1.2 V, depending on the layer, so only the mean of many is a prediction. A state's shares are of its weight inside VASP's PAW spheres, and another division would give other shares.", "zero_of_the_shifts": "The blank only adds HfO₂ to HfO₂, which should shift nothing, yet its vacuum step lies 0.26 ± 0.05 V from that of the stack with no layer, for an unknown cause. So the zero of these shifts is unsure by about that much, and those from the blank were mostly more negative than the measured ones. This layer's mean shift is negative from the blank and positive from the stack with no layer, so the calculation doesn't show which way it moves a threshold.", "threshold_shift_of_all_cells_V": {"mean": -0.197, "standard_error": 0.057, "cells": 125, "mean_from_the_stack_with_no_layer": 0.061}, "r2SCAN": {"vacuum_step_hafnia_less_silica_eV": -0.865, "slab_gap_eV": 2.811, "highest_filled_state_shares": {"Si": 0.0, "O": 0.92, "Hf": 0.05, "Ti": 0.02, "Eu": 0.01}, "lowest_empty_state_shares": {"Si": 0.0, "O": 0.07, "Hf": 0.03, "Ti": 0.9, "Eu": 0.0}, "threshold_shift_V": -0.539, "largest_force_left_eV_per_angstrom": 0.273, "dopants": {"Eu": {"effective_coordination_number": 5.62, "oxygen_bond_angstrom": 2.325, "share_of_its_oxygens_on_Si": 0.31, "share_of_its_oxygens_on_Hf": 0.62}, "Ti": {"effective_coordination_number": 4.54, "oxygen_bond_angstrom": 1.911, "share_of_its_oxygens_on_Si": 0.09, "share_of_its_oxygens_on_Hf": 0.78}}, "Si_O_Si_bridges": 43, "oxygens_on_one_Si": 10, "O_O_bonds": 0}, "structure_from_the_learned_potentials": {"cell_angstrom": [10.5, 10.5, 29.0], "elements": "Si O Si O O Si Si O Si O O O O Si O Si O O O O Si O Si O O Si Si Si O O O O Si O O Si O O O Si O O O Si O Si O O O O O O O Si Si O O O O O O O Si Si Si O Si O O Si O O O Hf O O O Hf Hf O Hf O O O O O O O O O O Hf O O O Hf O O O Hf O O O O O Hf O O O Hf O Hf O Hf Hf O Hf O O O O O Hf Hf O Hf Hf O O O Hf O Hf Hf O O Hf O O O Hf O Hf Hf Ti Ti O Eu Eu O O Ti O O O O O O O Ti Ti O Ti O O O O", "tags": "00001100011011111111101000011110101011010100110101001100111000000000110012211121221212212221111111212211222122122122121112221111221221122122211111111111111111111111111", "positions_angstrom": [[4.75, 7.036, 8.764], [2.42, 5.132, 6.018], [0.911, 1.338, 6.283], [9.968, 1.146, 5.514], [5.027, 4.132, 15.548], [7.267, 5.56, 9.44], [4.015, 5.354, 6.396], [6.361, 6.863, 8.974], [9.177, 10.267, 5.947], [10.126, 8.264, 9.779], [7.2, 3.798, 12.082], [8.077, 5.046, 8.117], [0.648, 4.218, 10.529], [3.594, 9.447, 9.991], [10.482, 2.741, 12.495], [8.668, 5.674, 15.328], [3.208, 4.666, 10.247], [9.96, 8.663, 14.473], [4.516, 0.178, 9.389], [2.17, 8.939, 9.348], [1.783, 4.738, 9.512], [4.184, 5.686, 8.005], [1.958, 9.762, 12.573], [8.884, 2.545, 8.229], [4.571, 6.675, 5.608], [6.017, 2.934, 6.371], [1.333, 4.062, 6.612], [0.309, 1.645, 13.651], [0.694, 9.64, 11.612], [10.24, 5.955, 15.425], [3.33, 9.801, 11.602], [9.097, 10.41, 7.587], [0.868, 4.062, 12.155], [2.568, 8.235, 5.627], [2.374, 3.489, 12.443], [8.727, 3.839, 7.256], [4.892, 7.666, 15.146], [6.541, 1.739, 10.14], [7.56, 3.459, 6.166], [7.532, 5.423, 12.313], [10.188, 4.301, 6.618], [4.78, 3.093, 11.615], [1.618, 2.688, 5.777], [0.97, 7.788, 8.98], [1.444, 6.295, 9.176], [9.85, 9.556, 10.751], [4.386, 8.223, 7.704], [8.653, 9.338, 11.846], [6.209, 0.022, 7.623], [9.659, 0.491, 9.953], [0.701, 8.116, 7.445], [10.209, 9.089, 5.426], [8.393, 4.225, 16.154], [3.636, 4.235, 11.776], [6.171, 10.5, 5.993], [0.667, 1.459, 7.883], [8.17, 5.791, 10.786], [6.204, 4.385, 9.8], [4.329, 7.891, 10.161], [5.818, 1.536, 5.531], [7.659, 10.104, 5.417], [1.819, 3.884, 8.133], [4.148, 8.184, 6.081], [5.887, 1.155, 8.732], [1.2, 8.951, 6.141], [4.926, 4.071, 5.978], [9.696, 1.158, 8.473], [5.078, 9.391, 5.492], [6.423, 6.568, 12.484], [6.231, 3.199, 10.913], [1.77, 10.483, 6.153], [5.759, 2.565, 7.942], [4.157, 4.142, 19.633], [4.341, 2.357, 23.159], [0.341, 9.361, 21.571], [3.961, 2.54, 17.663], [9.139, 5.822, 18.094], [5.241, 9.291, 19.283], [7.007, 7.607, 22.056], [6.503, 2.608, 17.696], [4.344, 5.856, 23.158], [3.198, 0.608, 23.581], [4.991, 0.507, 15.891], [5.64, 7.605, 23.528], [1.332, 2.631, 17.877], [0.343, 5.859, 21.57], [5.592, 9.36, 21.572], [4.098, 7.549, 19.584], [0.388, 4.107, 23.525], [8.117, 2.357, 21.767], [8.12, 5.857, 21.765], [8.904, 2.189, 15.755], [3.854, 9.164, 17.695], [1.401, 7.57, 19.944], [9.468, 4.001, 19.724], [2.627, 4.11, 18.255], [1.526, 7.87, 16.229], [6.715, 4.009, 19.93], [8.448, 4.107, 23.578], [0.065, 5.77, 19.53], [5.589, 2.358, 21.572], [3.199, 7.608, 23.58], [1.455, 5.788, 18.065], [9.603, 0.397, 19.617], [0.338, 2.356, 21.568], [9.593, 2.356, 23.155], [3.197, 4.108, 23.583], [6.996, 2.161, 15.083], [5.639, 4.106, 23.528], [9.596, 9.356, 23.159], [6.893, 0.509, 19.579], [9.592, 5.856, 23.156], [0.391, 0.608, 23.528], [5.252, 5.883, 19.488], [1.756, 4.107, 22.055], [2.869, 9.358, 21.768], [0.175, 2.271, 19.474], [5.592, 5.857, 21.571], [6.577, 5.724, 18.022], [6.667, 7.639, 19.814], [3.914, 5.891, 17.567], [8.45, 0.609, 23.583], [4.343, 9.357, 23.157], [7.006, 0.607, 22.057], [9.39, 7.532, 19.857], [2.485, 7.651, 18.105], [7.882, 7.389, 18.074], [1.134, 9.277, 18.275], [2.866, 2.358, 21.77], [2.87, 5.856, 21.768], [5.284, 2.379, 19.361], [5.639, 0.609, 23.53], [1.756, 0.606, 22.053], [0.114, 9.371, 16.372], [1.494, 4.082, 19.968], [8.118, 9.358, 21.774], [1.758, 7.607, 22.054], [6.507, 9.083, 17.544], [8.449, 7.604, 23.582], [0.39, 7.608, 23.526], [7.005, 4.107, 22.054], [7.887, 6.921, 16.043], [1.182, 6.78, 14.422], [7.995, 4.122, 18.299], [10.417, 9.022, 19.675], [8.315, 0.369, 18.321], [2.786, 5.757, 15.069], [4.598, 7.528, 12.717], [2.642, 0.657, 17.855], [1.609, 0.866, 19.929], [9.021, 2.226, 17.937], [5.558, 2.403, 16.067], [1.589, 0.648, 13.379], [3.955, 5.594, 12.547], [8.796, 0.283, 16.42], [0.206, 2.512, 15.014], [4.352, 0.594, 19.484], [8.349, 5.43, 13.726], [9.147, 9.081, 18.034], [4.389, 5.835, 15.748], [8.622, 9.598, 13.68], [6.956, 9.46, 14.5], [5.68, 9.315, 15.838], [1.28, 0.298, 16.174], [2.242, 8.388, 13.401], [9.362, 0.806, 13.827], [0.737, 5.488, 12.894]]}, "structure_after_r2SCAN": {"cell_angstrom": [10.5, 10.5, 29.0], "elements": "Si O Si O O Si Si O Si O O O O Si O Si O O O O Si O Si O O Si Si Si O O O O Si O O Si O O O Si O O O Si O Si O O O O O O O Si Si O O O O O O O Si Si Si O Si O O Si O O O Hf O O O Hf Hf O Hf O O O O O O O O O O Hf O O O Hf O O O Hf O O O O O Hf O O O Hf O Hf O Hf Hf O Hf O O O O O Hf Hf O Hf Hf O O O Hf O Hf Hf O O Hf O O O Hf O Hf Hf Ti Ti O Eu Eu O O Ti O O O O O O O Ti Ti O Ti O O O O", "tags": "00001100011011111111101000011110101011010100110101001100111000000000110012211121221212212221111111212211222122122122121112221111221221122122211111111111111111111111111", "positions_angstrom": [[4.75, 7.036, 8.764], [2.42, 5.132, 6.018], [0.911, 1.338, 6.283], [9.968, 1.146, 5.514], [4.918, 3.624, 15.121], [7.265, 5.555, 9.409], [4.015, 5.354, 6.396], [6.361, 6.863, 8.974], [9.177, 10.267, 5.947], [10.101, 8.242, 9.737], [7.36, 3.621, 11.933], [8.077, 5.046, 8.117], [0.684, 3.984, 10.385], [3.599, 9.426, 9.97], [10.569, 2.35, 12.245], [8.678, 5.358, 15.116], [3.183, 4.836, 10.387], [9.767, 8.336, 14.175], [4.512, 0.171, 9.391], [2.174, 8.92, 9.331], [1.806, 4.735, 9.516], [4.184, 5.686, 8.005], [1.928, 9.546, 12.487], [8.884, 2.545, 8.229], [4.571, 6.675, 5.608], [6.017, 2.934, 6.371], [1.333, 4.062, 6.612], [0.321, 1.344, 13.502], [0.628, 9.595, 11.565], [10.23, 5.737, 15.255], [3.318, 9.721, 11.575], [9.097, 10.41, 7.587], [0.873, 3.724, 11.984], [2.568, 8.235, 5.627], [2.406, 3.284, 12.335], [8.727, 3.839, 7.256], [4.706, 7.207, 14.949], [6.561, 1.687, 10.12], [7.56, 3.459, 6.166], [7.617, 5.25, 12.146], [10.188, 4.301, 6.618], [4.829, 3.123, 11.579], [1.618, 2.688, 5.777], [0.97, 7.788, 8.98], [1.396, 6.277, 9.201], [9.776, 9.516, 10.715], [4.386, 8.223, 7.704], [8.534, 9.237, 11.74], [6.209, 0.022, 7.623], [9.624, 0.467, 9.94], [0.701, 8.116, 7.445], [10.209, 9.089, 5.426], [8.352, 3.841, 15.781], [3.646, 4.195, 11.853], [6.171, 10.5, 5.993], [0.667, 1.459, 7.883], [8.267, 5.725, 10.682], [6.205, 4.375, 9.776], [4.327, 7.869, 10.145], [5.818, 1.536, 5.531], [7.659, 10.104, 5.417], [1.819, 3.884, 8.133], [4.148, 8.184, 6.081], [5.887, 1.155, 8.732], [1.2, 8.951, 6.141], [4.926, 4.071, 5.978], [9.696, 1.158, 8.473], [5.078, 9.391, 5.492], [6.364, 6.244, 12.252], [6.265, 3.15, 10.849], [1.77, 10.483, 6.153], [5.759, 2.565, 7.942], [4.162, 3.674, 19.212], [4.35, 1.856, 22.719], [0.35, 8.86, 21.131], [3.988, 2.109, 17.257], [9.144, 5.342, 17.727], [5.262, 8.83, 18.951], [7.016, 7.106, 21.616], [6.512, 2.109, 17.293], [4.352, 5.354, 22.718], [3.207, 0.106, 23.141], [4.811, 0.077, 15.602], [5.649, 7.104, 23.089], [1.364, 2.176, 17.478], [0.352, 5.358, 21.131], [5.6, 8.858, 21.132], [4.1, 7.097, 19.171], [0.397, 3.606, 23.086], [8.126, 1.856, 21.328], [8.128, 5.356, 21.326], [8.804, 1.772, 15.395], [3.992, 8.624, 17.205], [1.437, 7.063, 19.522], [9.499, 3.497, 19.29], [2.649, 3.657, 17.814], [1.617, 7.529, 15.831], [6.721, 3.473, 19.518], [8.456, 3.606, 23.139], [0.097, 5.283, 19.113], [5.597, 1.857, 21.132], [3.208, 7.107, 23.14], [1.479, 5.341, 17.65], [9.592, -0.09, 19.153], [0.347, 1.855, 21.128], [9.601, 1.855, 22.715], [3.205, 3.607, 23.144], [6.914, 1.696, 14.682], [5.647, 3.605, 23.088], [9.604, 8.855, 22.719], [6.894, 0.065, 19.244], [9.601, 5.355, 22.716], [0.4, 0.107, 23.088], [5.226, 5.408, 19.058], [1.765, 3.606, 21.615], [2.878, 8.857, 21.329], [0.184, 1.768, 19.034], [5.6, 5.356, 21.131], [6.633, 5.25, 17.71], [6.659, 7.177, 19.439], [3.96, 5.419, 17.144], [8.458, 0.108, 23.143], [4.352, 8.856, 22.718], [7.015, 0.106, 21.617], [9.426, 7.064, 19.438], [2.535, 7.128, 17.69], [7.918, 6.924, 17.792], [1.213, 8.767, 17.862], [2.875, 1.857, 21.33], [2.879, 5.355, 21.329], [5.293, 1.91, 18.962], [5.648, 0.108, 23.09], [1.764, 0.105, 21.614], [0.048, 8.856, 16.024], [1.517, 3.613, 19.531], [8.127, 8.856, 21.335], [1.766, 7.106, 21.614], [6.568, 8.759, 17.272], [8.458, 7.103, 23.142], [0.399, 7.107, 23.087], [7.014, 3.606, 21.614], [7.83, 6.568, 15.799], [1.2, 6.365, 14.171], [8.0, 3.645, 17.925], [10.475, 8.583, 19.243], [8.237, -0.122, 17.874], [2.464, 5.059, 14.997], [4.755, 7.512, 12.679], [2.651, 0.195, 17.348], [1.583, 0.335, 19.497], [9.012, 1.73, 17.512], [5.47, 1.929, 15.695], [1.662, 0.406, 13.363], [3.938, 5.418, 12.896], [8.58, -0.214, 15.941], [0.122, 2.294, 14.791], [4.364, 0.112, 19.036], [8.43, 5.29, 13.516], [9.176, 8.612, 17.609], [4.197, 5.292, 15.185], [8.4, 9.359, 13.6], [6.609, 8.96, 14.141], [5.453, 8.85, 15.714], [0.98, -0.06, 15.876], [2.167, 8.083, 13.161], [9.359, 0.531, 13.617], [0.641, 5.139, 12.697]]}, "run_times": ["melt and quench of 2 cells with the learned potential PET-MAD, 64 runs (167 atoms): 2,162 to 5,588 s each on 4 vCPUs (AMD EPYC, Intel Xeon).", "r²SCAN relaxation in VASP, 128 runs (167 atoms): 905 to 18,581 s each on 16 vCPUs (AMD EPYC, Intel Xeon).", "HSE06 single point in VASP, 4 runs (167 atoms): 1,545 to 2,309 s each on 16 vCPUs (AMD EPYC)."]}